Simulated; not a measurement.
{"formula": "V2RhPd8", "space_group": "C2/m", "property": "relaxed structure and formation energy", "method": {"name": "r²SCAN", "program": "dft", "known_error": "On magnetic metals in our tests, it missed measured formation enthalpies by 0.08 eV per atom and volumes by 2% on average. Its competing phases and elements may have used any of our builds. Put on one zero, their energies agreed within 0.13 meV per atom in nine of ten, but about one magnetic run in fifty ended in another state."}, "notes": ["A learned potential took the relaxation's first steps, and DFT finished it. No distortion of lower symmetry was looked for, except any that an order of spins or orbitals brings, so the crystal may be unstable against one.", "The hull is built from a list of measured and predicted phases of these elements, in the same method. Most of those were relaxed by a learned potential and then loosely by DFT, which in a few left the potential's cell as it was.", "In our tests the cohesive energies of 22 transition metals missed by 0.4 eV per atom on average, and a compound carries its elements' errors in proportion.", "The states at the Fermi level are averaged over about 0.1 eV.", "A label such as Pd1 counts that element's sites, in the structure's order.", "The formation energy is relative to bcc V, fcc Rh and fcc Pd (ferromagnetic in r²SCAN, unlike the real metal; the moments lower that metal by about 10 meV per Pd atom).", "Our list of phases has no other structure of this formula, so none was compared.", "r²SCAN can give a metal moments that are too large, or that the real one lacks, and can choose the wrong order."], "values": {"formation_energy_eV_per_atom": -0.17, "energy_above_hull_meV_per_atom": 81, "cohesive_energy_eV_per_atom": 4.5, "band_gap_eV": 0.0, "states_at_fermi_level_per_eV_per_atom": 0.77, "unenhanced_sommerfeld_coefficient_mJ_per_K2_per_mol_of_atoms": 1.81, "density_g_per_cm3": 10.95, "volume_Å3_per_atom": 14.56, "magnetic_order": "ferrimagnetic", "kind_of_order_is_decided_in_this_method": true, "net_moment_μB_per_formula_unit": 2.58, "dimensions_of_bonding": 3, "is_polar": false, "nearest_neighbours_Å": {"V–Pd": 2.65, "Rh–Pd": 2.71}, "neighbours": {"V": "10 Pd at 2.65 to 2.73 Å and 2 V at 2.87 Å [cuboctahedron]", "Rh": "12 Pd at 2.71 to 2.81 Å [cuboctahedron]", "Pd1": "3 V (2 at 2.66 and 1 at 2.71 Å), 8 Pd at 2.69 to 2.91 Å and 1 Rh at 2.75 Å [cuboctahedron]", "Pd2": "3 V (1 at 2.67 and 2 at 2.73 Å), 1 Rh at 2.71 Å and 8 Pd at 2.71 to 2.78 Å [cuboctahedron]", "Pd3": "3 V (1 at 2.66 and 2 at 2.67 Å), 7 Pd at 2.69 to 2.82 Å and 2 Rh at 2.81 Å [cuboctahedron]", "Pd4": "1 V at 2.65 Å, 9 Pd at 2.71 to 2.82 Å and 2 Rh at 2.76 Å [cuboctahedron]"}, "shortest_distances_of_other_pairs_Å": {"V–Rh": 3.84, "Rh–Rh": 3.9}, "lowest_mixture_of_other_formulas": [{"formula": "VPd5", "space_group": "Cmmm", "share_of_atoms": 0.818, "formation_energy_eV_per_atom": -0.224, "structure_is_from": "Alexandria"}, {"formula": "VRh3", "space_group": "P6_3/mmc", "share_of_atoms": 0.121, "formation_energy_eV_per_atom": -0.424, "structure_is_from": "the Materials Project"}, {"formula": "VPd3", "space_group": "I4/mmm", "share_of_atoms": 0.061, "formation_energy_eV_per_atom": -0.278, "structure_is_from": "the Materials Project"}], "energy_above_that_mixture_meV_per_atom": 81}, "structure": {"cell": {"a": 13.866, "b": 3.903, "c": 6.168, "beta": 106.42}, "sites": [["V", "4i", 0.2759, 0, 0.3558], ["Rh", "2a", 0, 0, 0], ["Pd", "4i", 0.0977, 0, 0.4555], ["Pd", "4i", 0.1812, 0, 0.9134], ["Pd", "4i", 0.357, 0, 0.8008], ["Pd", "4i", 0.4531, 0, 0.2699]], "relaxed_in": "r²SCAN", "before_relaxation": {"source": "a calculated one from the Alexandria database", "space_group": "C2/m", "cell": {"a": 13.982, "b": 3.922, "c": 6.218, "beta": 106.41}, "sites": [["V", "4i", 0.2768, 0, 0.3531], ["Rh", "2a", 0, 0, 0], ["Pd", "4i", 0.099, 0, 0.4566], ["Pd", "4i", 0.1818, 0, 0.9126], ["Pd", "4i", 0.3557, 0, 0.7972], ["Pd", "4i", 0.453, 0, 0.269]]}}, "notes_on_the_results": {"notes": ["The VRh₃ in the mixture lies 9 meV per atom below a measured form, which is in space group Pm-3m (COD 1523066)."]}, "run_times": {"relaxation_and_ground_state": ["The learned potential PET-OMat, first guess at the structure, which DFT may not use (11 atoms): 9 s on 4 vCPUs (AMD EPYC).", "r²SCAN single point (11 atoms, 72 k-points, spin-polarised): 70 s on 4 vCPUs (Intel Xeon).", "r²SCAN relaxation (11 atoms, 240 k-points, spin-polarised, 5 steps): 44 s on 16 vCPUs (Intel Xeon).", "r²SCAN single point (11 atoms, 225 k-points, light settings): 22 s on 4 vCPUs (Intel Xeon).", "r²SCAN single point, 16 runs (spin-polarised): from 13 s (11 atoms, 225 k-points, light settings) to 86 s (22 atoms, 144 k-points, light settings) on 16 vCPUs (Intel Xeon), summing to 10 min.", "r²SCAN single point with band energies (11 atoms, 600 k-points, bands at 404 k-points, spin-polarised): 83 s on 16 vCPUs (Intel Xeon).", "Together these used 3.4 vCPU-hours."]}}